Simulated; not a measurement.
{"material": "amorphous Ge₅Se₄₈Te₄₇", "nominal_atomic_percent": {"Ge": 5.0, "Se": 48.0, "Te": 47.0}, "how_its_cells_were_made": "A learned potential (a NEP) cooled 6 melts of about 100 atoms (starting temperature 1200 K) at 0.7 K/ps, under 0.3 GPa, and another, PET-MAD, annealed them. VASP, in r²SCAN+rVV10 without spin, then relaxed each glass's atoms and volume at 0 K. The melts were cooled under a load, which was chosen to bring six trial glasses near their measured densities. So fast a quench leaves more disorder than a real glass has, and the composition may really crystallise or unmix.", "cell": "Number 1 of 6. One cell's values scatter about the glass's.", "atoms_in_the_cell": {"Ge": 5, "Se": 48, "Te": 47}, "structure": {"method": "A learned potential's quench, last relaxed in r²SCAN+rVV10 by our DFT code.", "cubic_cell_side_angstrom": 15.037, "positions_angstrom": {"Ge": [[1.51, 0.33, 2.22], [14.45, 6.72, 1.22], [9.73, 12.2, 3.67], [0.08, 4.75, 13.98], [8.13, 11.73, 0.4]], "Se": [[12.29, 0.44, 4.96], [4.04, 11.44, 14.24], [2.02, 14.45, 5.62], [12.0, 12.09, 2.94], [4.68, 10.21, 10.13], [1.17, 6.76, 14.63], [12.18, 2.31, 10.09], [3.45, 13.98, 2.01], [3.61, 4.37, 7.93], [12.76, 8.48, 8.71], [7.96, 1.21, 9.75], [12.94, 8.52, 0.94], [9.01, 9.98, 4.25], [11.86, 3.43, 6.62], [8.46, 13.42, 2.04], [11.18, 14.14, 10.13], [0.15, 3.01, 5.78], [12.16, 12.04, 10.33], [1.98, 14.33, 13.93], [13.46, 4.63, 0.65], [8.01, 4.26, 11.92], [11.04, 8.82, 4.22], [6.31, 10.8, 1.67], [5.86, 6.74, 9.09], [0.16, 14.55, 4.08], [4.28, 9.26, 4.22], [3.93, 7.26, 12.07], [10.45, 8.79, 11.7], [14.28, 5.13, 11.79], [5.74, 12.79, 5.39], [0.64, 10.71, 9.85], [6.71, 0.73, 3.26], [7.93, 12.67, 13.26], [7.68, 2.88, 0.49], [1.89, 2.69, 2.38], [0.33, 6.85, 3.39], [2.67, 10.9, 12.49], [13.53, 6.4, 7.95], [0.71, 7.05, 7.05], [9.38, 13.14, 5.83], [10.06, 10.33, 0.46], [0.13, 14.71, 0.37], [0.4, 10.83, 13.5], [11.04, 2.51, 13.79], [1.48, 2.82, 13.97], [9.63, 6.84, 7.33], [6.28, 10.58, 8.45], [3.32, 5.35, 4.98]], "Te": [[0.43, 11.98, 2.36], [10.99, 7.29, 2.14], [13.58, 0.53, 8.66], [5.56, 13.43, 7.86], [7.88, 7.35, 10.45], [9.07, 3.94, 4.15], [5.88, 3.02, 4.11], [9.85, 0.61, 5.69], [14.34, 2.55, 11.5], [0.59, 14.32, 11.76], [2.52, 2.52, 4.85], [10.11, 3.17, 1.12], [12.14, 14.63, 2.54], [11.69, 11.57, 12.88], [8.65, 13.9, 9.26], [13.81, 12.02, 6.15], [2.62, 0.47, 10.16], [9.16, 14.89, 13.56], [14.05, 9.01, 10.85], [6.37, 1.3, 11.85], [3.5, 11.6, 5.0], [8.46, 10.09, 10.09], [6.63, 2.57, 6.74], [4.79, 14.17, 11.38], [0.48, 2.57, 8.28], [11.7, 4.88, 4.56], [4.23, 4.77, 11.67], [4.83, 9.2, 0.39], [5.28, 0.52, 1.19], [11.88, 14.03, 13.93], [0.74, 13.25, 7.6], [2.63, 9.49, 8.72], [7.11, 5.12, 14.39], [10.78, 4.95, 8.49], [6.28, 8.05, 12.93], [0.14, 10.22, 4.6], [4.47, 1.05, 7.57], [10.5, 4.55, 12.35], [0.98, 9.8, 0.67], [2.75, 6.15, 2.66], [5.98, 6.32, 1.94], [3.88, 3.85, 14.22], [7.01, 6.87, 6.67], [2.04, 5.99, 8.95], [4.09, 7.7, 6.21], [9.41, 8.37, 13.97], [8.05, 6.55, 3.7]]}}, "density": {"method": "The volume that VASP's r²SCAN+rVV10 gave after the learned potential's quench.", "known_error": "It was about 4% under the measured density in 32 chalcogenide glasses and films.", "g_per_cm3": 4.96}, "thermal_conductivity": {"method": "Calculated by the harmonic theory of Allen and Feldman, in r²SCAN+rVV10 without spin, by our plane-wave PAW DFT code. That relaxed the cell's atoms again at its volume, to 0.003 eV/Å, and found its force constants by perturbation theory, at 300 eV and Γ. They were interpolated to 4×4×4 wavevectors. The long-ranged forces of the Born charges are left out in this cell, where the filled and empty levels at that k-point, which may be a defect's, lie within 0.5 eV, and the levels there are smeared by 0.05 eV. A mode's diffusivity sums its couplings to the others by the heat flux, and we gave that sum's delta function a Gaussian's standard deviation of 0.28 meV, which is four spacings of the lower half of the modes. The modes have Bose–Einstein statistics, and the structure is frozen at every temperature. Anharmonicity, the long free paths of sound waves, any electrons' heat and a film's interfaces are left out.", "known_error": "It usually reads low, and it failed its check on changes. For about 35 chalcogenide glasses and films at room temperature, it gave a median of about 0.75 of the measured value, and 0.6 to 1.15 for eight in ten. Most bulk selenides read about 0.7, as did Ge₂Sb₂Te₅, the best-measured film, while one laboratory's films and two Te-rich glasses mostly read high. It followed the changes among bulk Ge–Ga–Se glasses, but among like tellurides it did worse than assuming none. Other temperatures are unchecked, and many such glasses soften or crystallise below 600 K.", "at_300_k_w_per_m_k": 0.127, "along_x_y_and_z_at_300_k_w_per_m_k": [0.134, 0.12, 0.126], "by_temperature_w_per_m_k": {"100 K": 0.121, "150 K": 0.124, "200 K": 0.126, "250 K": 0.126, "300 K": 0.127, "400 K": 0.127, "500 K": 0.127, "600 K": 0.127}}, "run_times": ["r²SCAN+rVV10 relaxation, perturbation theory and Allen–Feldman sums in our DFT code (100 atoms): 3,139 s on 16 vCPUs (AMD EPYC)."]}